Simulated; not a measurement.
{"formula": "BiScO3", "space_group": "C2/c", "property": "Seebeck coefficient against doping and temperature", "of": {"carriers": "holes"}, "method": {"name": "Boltzmann equation at a constant relaxation time, on HSE06's bands with spin–orbit coupling, as our own script fitted them to its levels and r²SCAN's", "program": "The DFT code and BoltzTraP2 26.3.1", "known_error": "In our only tests with gaps over 1 eV in r²SCAN, on three oxides and TiCoSb, whose gaps reach 2.2 eV, it fell short of all 14 measured coefficients, typically by a third. Our checks add no k-points between the lines that a note describes, so a value can occasionally be off by several times what they show, above all where many bands cross near an edge, as in a supercell."}, "notes": ["Each mass is that of one parabolic band with as many holes and the same conductivity or Seebeck coefficient.", "The values without an axis are for grains of all orientations side by side. In so low a symmetry the axes are the conductivity's principal ones, which are found anew at each doping and temperature.", "While one sign of carrier conducts, the coefficient depends on how the relaxation time changes with energy, and not on its length. The second set of values has scattering in proportion to the density of states, which in doped crystals missed measurements by more, nearly always falling short, and sometimes had the wrong sign.", "Doping only moves the Fermi level in the static crystal's bands, which is crude at 10²¹ per cm³. Phonon drag and polarons are left out, and whether the crystal can be so doped or so heated isn't calculated.", "The remaining notes are on the crystal's structure and ground state.", "With spin–orbit coupling a gap in r²SCAN is usually too narrow, so it needn't be nearer the real one than the gap without."], "caution": "Some of these results are doubtful; see the notes after them.", "values": {"net_doping_per_cm3": [1e+18, 1e+19, 1e+20, 1e+21], "seebeck_coefficient_microvolt_per_K": {"300 K": [637, 440, 249, 105], "600 K": [760, 562, 366, 188], "900 K": [821, 622, 425, 234]}, "seebeck_coefficient_with_scattering_by_density_of_states_microvolt_per_K": {"300 K": [566, 368, 175, 17], "600 K": [672, 474, 278, 101], "900 K": [746, 548, 351, 168]}, "seebeck_coefficient_by_axis_microvolt_per_K": {"best conducting": {"300 K": [642, 445, 254, 106], "600 K": [756, 557, 361, 179], "900 K": [810, 611, 413, 221]}, "second": {"300 K": [616, 418, 225, 131], "600 K": [786, 588, 393, 212], "900 K": [842, 644, 446, 253]}, "third": {"300 K": [657, 460, 270, null], "600 K": [738, 540, 344, 170], "900 K": [811, 613, 416, 230]}}, "conductivity_over_relaxation_time_1e18_per_ohm_m_s": {"300 K": [0.014, 0.14, 1.3, 9.1], "600 K": [0.0084, 0.084, 0.82, 7.0], "900 K": [0.0063, 0.063, 0.62, 5.7]}, "conductivity_over_relaxation_time_by_axis_1e18_per_ohm_m_s": {"best conducting": {"300 K": [0.018, 0.18, 1.7, 13], "600 K": [0.011, 0.11, 1.1, 9.2], "900 K": [0.008, 0.08, 0.79, 7.1]}, "second": {"300 K": [0.013, 0.13, 1.2, 8.1], "600 K": [0.0077, 0.077, 0.76, 7.0], "900 K": [0.0064, 0.064, 0.64, 6.1]}, "third": {"300 K": [0.01, 0.1, 0.97, 6.8], "600 K": [0.0065, 0.065, 0.63, 4.9], "900 K": [0.0045, 0.045, 0.44, 3.9]}}, "fermi_level_below_the_valence_band_top_eV": {"300 K": [-0.13, -0.07, 0.0, 0.08], "600 K": [-0.33, -0.21, -0.09, 0.04], "900 K": [-0.56, -0.39, -0.21, -0.02]}, "conductivity_mass_in_electron_masses": {"300 K": [2.0, 2.0, 2.1, 3.1], "600 K": [3.3, 3.3, 3.4, 4.0], "900 K": [4.5, 4.5, 4.5, 4.9]}, "seebeck_mass_in_electron_masses": {"300 K": [3.1, 3.1, 3.1, 3.8], "600 K": [4.0, 4.0, 4.0, 4.3], "900 K": [4.2, 4.2, 4.2, 4.3]}, "highest_power_factor_over_relaxation_time_1e10_W_per_m_K2_s": {"300 K": 11, "600 K": 25, "900 K": 32}, "doping_at_that_power_factor_per_cm3": {"300 K": 5e+20, "600 K": 1e+21, "900 K": 1e+21}, "seebeck_coefficient_at_that_power_factor_microvolt_per_K": {"300 K": 139, "600 K": 188, "900 K": 234}, "gap_of_these_bands_eV": 3.62}, "structure": {"cell": {"a": 9.889, "b": 5.834, "c": 10.063, "beta": 108.47}, "sites": [["Bi", "8f", 0.1354, 0.1826, 0.6337], ["Sc", "4c", 0.25, 0.25, 0], ["Sc", "4e", 0, 0.2479, 0.25], ["O", "8f", 0.0809, 0.182, 0.082], ["O", "8f", 0.1474, 0.0317, 0.8344], ["O", "8f", 0.1602, 0.4642, 0.3673]], "relaxed_in": "r²SCAN", "starting_structure": "a calculated one from the Materials Project"}, "ground_state": {"method": "r²SCAN", "program": "dft", "energy_above_hull_meV_per_atom": 25, "magnetic_order": "none"}, "notes_on_the_results": {"notes": ["The bands are r²SCAN's, corrected by a fit to HSE06's own levels at 36 k-points. Near the edges the fit misses a point that is left out of it by about 6 meV, on average.", "The bands have a gap of 3.62 eV, against a gap of 2.95 eV in r²SCAN with spin–orbit coupling.", "Within 0.3 eV of their top, the valence bands have maxima at the zone-boundary point k = (0.5, 0.5, −0.5) (2 valleys), at a point near k = (0.67, 0.33, −0.27) (4 valleys, 0.15 eV lower), at a point near k = (0, 0.47, 0.5) (2 valleys, 0.16 eV lower), at the zone-boundary point k = (0.5, 0.5, −0.5) (2 valleys, 0.23 eV lower) and further off at other points. Here k is in the reciprocal axes of the conventional cell. Valleys with a barrier of under 15 meV between them count as one. Where two bands cross, the interpolation can make the crossing look like a valley.", "The sums count the calculated bands' states within 1.2 eV of the band edges, with BoltzTraP2's limit on the Fermi function's argument (fd._FD_XMAX) set to 60. For the second set, our script finds the mean squared velocity at each energy in bins of 0.005 meV, on up to eight randomly shifted k-meshes.", "BoltzTraP2 interpolated the bands from 536 k-points that symmetry leaves distinct, and misses further points near the edges by about 1 meV. The crystal's lattice planes lie up to 9.5 Å apart, so each k-point near a band edge was put on a line of 12 across the zone, at right angles to those planes. As a check, the sums were repeated with lines of half as many, and with a Fourier series that is smoother from one line to the next, each time with other random shifts. That changes the given tables of Seebeck coefficients and conductivities by 5% or less, with a coefficient's size taken as at least 86 μV/K and at most 500. Any that it changes by over 5%, or doesn't give, is null, as is an axis's coefficient wherever its conductivity is. So is any mass or power factor that rests on one, or itself changes by over 10%, or whose best doping isn't settled.", "The highest power factor is sought among the dopings of 10¹⁷ to 10²¹ per cm³ that give the coefficient the carriers' own sign, and leave the Fermi level within 0.5 eV of the gap. At 600 and 900 K it is still rising at one of those limits.", "The remaining notes are on the crystal's structure and ground state.", "The crystal's relaxation began in space group Cc with 20 atoms in the primitive cell, and ended within 0.03 Å of the higher symmetry of space group C2/c.", "Without spin–orbit coupling, a wide gap in r²SCAN of an oxide of Bi is typically within about 10% of the measured edge of absorption."]}, "run_times": {"this_property": ["r²SCAN+SOC single point with band energies, 11 runs (20 atoms, 32 k-points): from 26 s (bands at 6 k-points) to 2.5 min (bands at 77 k-points) on 16 vCPUs, summing to 16 min.", "Gaussian-process model of a hybrid's correction to the bands, 3 runs: 1 to 2 s each on 4 vCPUs (AMD EPYC), summing to 4 s.", "HSE06+SOC single point with band energies, 3 runs (20 atoms, 15 k-points, light settings): from 2.0 min (bands at 9 k-points) to 2.9 min (bands at 12 k-points) on 32 vCPUs (AMD EPYC), summing to 7.0 min.", "BoltzTraP2, band interpolation and Boltzmann transport, 3 runs (20 atoms, 13 bands): from 13 s to 17 s (both of those: 536 irreducible k-points) on 4 vCPUs (AMD EPYC), summing to 45 s.", "BoltzTraP2, band interpolation and search for valleys (20 atoms, 13 bands, 157 irreducible k-points): 3 s on 4 vCPUs (AMD EPYC).", "Together these used 7.9 vCPU-hours."]}}